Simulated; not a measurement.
{"formula": "Y4Ag3Ga", "space_group": "R-3m", "property": "electric field gradients and quadrupole couplings", "method": {"name": "r²SCAN", "program": "dft", "known_error": "In our tests on 74 crystals, 83 quadrupole couplings of various elements lay typically 10% from the measured ones, and within 25% four times in five, though small ones can be far off."}, "notes": ["The gradients are for atoms at rest. Vzz is the tensor's principal value of largest size. A coupling is the size of eQVzz/h, for the isotope's tabulated quadrupole moment Q (Stone, IAEA, INDC(NDS)-0833, 2021). A site's number counts its element's sites in the structure's order."], "caution": "Some of these results are doubtful; see the notes after them.", "values": {"sites": {"Y1": {"Vzz_1e21_V_per_m2": 0.04, "asymmetry": 0.0}, "Y2": {"Vzz_1e21_V_per_m2": -0.7, "asymmetry": 0.0}, "Ag1": {"Vzz_1e21_V_per_m2": -1.76, "asymmetry": 0.0}, "Ag2": {"Vzz_1e21_V_per_m2": -0.35, "asymmetry": 0.0}, "Ga": {"Vzz_1e21_V_per_m2": -0.57, "asymmetry": 0.0, "Vzz_axis": "along c (towards a neighbouring Y)", "isotope": "69Ga", "quadrupole_coupling_size_MHz": 2.38, "highest_NQR_line_MHz": 1.19}}}, "structure": {"cell": {"a": 5.103, "c": 25.147}, "sites": [["Y", "6c", 0, 0, 0.1262], ["Y", "6c", 0, 0, 0.376], ["Ag", "3a", 0, 0, 0], ["Ag", "6c", 0, 0, 0.2513], ["Ga", "3b", 0, 0, 0.5]], "relaxed_in": "r²SCAN", "starting_structure": "a calculated one from the Alexandria database"}, "ground_state": {"method": "r²SCAN", "program": "dft", "energy_above_hull_meV_per_atom": 17, "magnetic_order": "none"}, "notes_on_the_results": {"notes": ["By Löwdin's projections, Ga's p orbital along the axis of Vzz holds 0.96 electrons, and the two across it 0.94 each on average. These counts move charge from anions to cations, so they compare only between sites with like neighbours, and to about 0.03 electron. In our tests an imbalance of under 0.2 electron followed the gradient poorly.", "At Y1, Y2, Ag1 and Ag2, a coarser mesh of k-points may change the gradient by up to a quarter, or by 0.04 × 10²¹ V/m² where it is small."]}, "run_times": {"this_property": ["r²SCAN single point with electric field gradients, 2 runs (8 atoms): 9 s (1,323 k-points) and 13 s (2,048 k-points) on 16 vCPUs (AMD EPYC).", "r²SCAN single point (8 atoms, 500 k-points): 18 s on 4 vCPUs (AMD EPYC).", "Together these used 7.1 vCPU-minutes."]}}